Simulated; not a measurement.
{"formula": "Rh2MnSi", "space_group": "Fm-3m", "property": "magnetic moments under pressure", "method": {"name": "r²SCAN, from cells of slightly less and more volume with the shape and atoms relaxed, at 0 K", "program": "dft", "known_error": "In our tests of r²SCAN on three strongly magnetic metals, the net moment's fall with pressure was within 12% of the measured one in two of them, but three times too small in YFe₂, and in 29 crystals whose d ln m/d ln V was 1 or more, another meta-GGA found no magnetic order in half, and typically differed by a factor of two in the rest."}, "notes": ["The remaining notes are on the crystal's structure and ground state.", "r²SCAN can give a metal moments that are too large, or that the real one lacks, and can choose the wrong order."], "values": {"log_moment_slope_with_log_volume": 0.19, "hydrostatic_bulk_modulus_GPa": 227}, "structure": {"cell": {"a": 5.948}, "sites": [["Rh", "8c", 0.25, 0.25, 0.25], ["Mn", "4a", 0, 0, 0], ["Si", "4b", 0.5, 0.5, 0.5]], "relaxed_in": "r²SCAN", "starting_structure": "a calculated one from the Open Quantum Materials Database"}, "ground_state": {"method": "r²SCAN", "program": "dft", "energy_above_hull_meV_per_atom": 0, "magnetic_order": "ferromagnetic"}, "notes_on_the_results": {"notes": ["With 2% less and more volume (steps of 0.02 in ln V), and the shape and atoms relaxed, in the same magnetic order, the pressure changes by +4.78 and −4.32 GPa, which is a bulk modulus of 227 GPa.", "The integral of the spin density's size, which is 1.30 μB per atom, changes by −0.38% when squeezed and by +0.37% when stretched, so d ln m/d ln V is 0.19. The net moment changes by −0.006 and +0.006 μB per formula unit."]}, "run_times": {"this_property": ["r²SCAN relaxation in a fixed cell, 3 runs (4 atoms, 16×16×16 k-mesh, spin-polarised, 1 step): 6 to 8 s each on 16 vCPUs (AMD EPYC), summing to 22 s."]}}